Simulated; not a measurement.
{"formula": "Fe7Sb10O18Cl8", "space_group": "P-1", "property": "band gap", "method": {"name": "HSE06, without phonons or spin–orbit coupling, but for the values that name the coupling", "program": "dft", "known_error": "In our tests on 44 magnetic insulators of 3d metals, HSE06 missed the measured gap, mostly an edge of absorption, by 0.7 eV on average, and was usually too wide."}, "notes": ["That is with the moments along c, and is only an estimate, since a magnet's band edges may be other states in the two methods.", "Coordinates of k are in the reciprocal axes of the conventional cell.", "The remaining notes are on the crystal's structure and ground state.", "r²SCAN+U+rVV10 can choose the wrong magnetic order, or give one to a crystal that really has none."], "caution": "The crystal's structure or ground state is in some doubt; see the notes after the results.", "structure": {"cell": {"a": 9.662, "b": 9.853, "c": 9.884, "alpha": 72.37, "beta": 63.73, "gamma": 65.47}, "sites": [["Fe", "1a", 0, 0, 0], ["Fe", "2i", 0.0179, 0.863, 0.6426], ["Fe", "2i", 0.3384, 0.5871, 0.4691], ["Fe", "2i", 0.3538, 0.7064, 0.7326], ["Sb", "2i", 0.0194, 0.7627, 0.3276], ["Sb", "2i", 0.2974, 0.3442, 0.7962], ["Sb", "2i", 0.3254, 0.481, 0.0921], ["Sb", "2i", 0.3317, 0.9756, 0.4237], ["Sb", "2i", 0.3415, 0.8722, 0.1268], ["O", "2i", 0.0659, 0.0787, 0.5465], ["O", "2i", 0.104, 0.9039, 0.1449], ["O", "2i", 0.2242, 0.0274, 0.2694], ["O", "2i", 0.262, 0.705, 0.2945], ["O", "2i", 0.2658, 0.7972, 0.5564], ["O", "2i", 0.3585, 0.3473, 0.9634], ["O", "2i", 0.4003, 0.4957, 0.6584], ["O", "2i", 0.4398, 0.6146, 0.9128], ["O", "2i", 0.4911, 0.8226, 0.2574], ["Cl", "2i", 0.0294, 0.6093, 0.6354], ["Cl", "2i", 0.0702, 0.7244, 0.9244], ["Cl", "2i", 0.2747, 0.9841, 0.777], ["Cl", "2i", 0.359, 0.3237, 0.4417]], "relaxed_in": "r²SCAN+U+rVV10 (U = 2.5 eV on Fe)", "starting_structure": "a measured one from the Crystallography Open Database"}, "values": {"band_gap_eV": 2.39, "gap_type": "direct", "valence_top_at": "zone-boundary point k = (0, 0.5, 0.5)", "conduction_bottom_at": "zone-boundary point k = (0, 0.5, 0.5)", "least_direct_gap_eV": 2.39, "band_gap_with_spin_orbit_eV": 2.37, "sizes_of_the_largest_moments_within_atomic_spheres_μB": {"Fe": 3.44}}, "ground_state": {"method": "r²SCAN+U+rVV10", "program": "dft", "energy_above_hull_meV_per_atom": 0, "band_gap_eV": 1.96, "band_gap_with_spin_orbit_eV": 1.94, "magnetic_order": "ferrimagnetic", "kind_of_order_is_decided_in_this_method": false}, "notes_on_the_results": {"notes": ["Both edges belong to the minority spin.", "The valence bands are as high at the zone-boundary point k = (0, 0.5, 0), to within 0.01 eV.", "The gap with spin–orbit coupling is HSE06's, less the 0.02 eV that the coupling takes from the gap in r²SCAN+U+rVV10 on this structure.", "The remaining notes are on the crystal's structure and ground state.", "The magnetic order is undecided, since the lowest states are too close to rank with confidence.", "The gap depends on the order: in r²SCAN+U+rVV10 and on the same k-points, another state, with opposed spins and no net moment, has a gap that is 0.09 eV wider."]}, "run_times": {"this_property": ["HSE06 single point with band energies, 2 runs (43 atoms, 12 k-points, bands at 6 k-points, spin-polarised): 2.0 to 2.5 min each on 32 vCPUs (AMD EPYC).", "PBEsol+U single point, 2 runs (43 atoms, 8 k-points, spin-polarised): 16 to 21 s each on 16 vCPUs (AMD EPYC).", "PBEsol+U search for the lowest filling of the orbitals (43 atoms, 8 k-points, spin-polarised, light settings): 1.8 min on 16 vCPUs (AMD EPYC).", "Together these used 3.0 vCPU-hours."]}}